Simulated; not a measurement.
{"formula": "Rb2Cd3(SO4)3(OH)2·2H2O", "space_group": "Cmc2_1", "property": "effective masses", "method": {"name": "r²SCAN without spin–orbit coupling or phonons, as the bare bands' conductivity masses, averaged over each edge's carriers at 300 K", "program": "The DFT code and BoltzTraP2 26.3.1", "known_error": "We have no test on bands as narrow as its holes', whose masses depend strongly on the functional, and whose real carriers often hop as small polarons, while in our tests the electrons' masses of 12 semiconductors were 8% off HSE06's."}, "notes": ["A carrier's mass is the harmonic mean over directions.", "The distance to the next band is the least at one k-point, among the states within 0.1 eV of the edge.", "Values are capped at 50 mₑ. A heavier mass is only rough, and the interpolation's noise can make it far too light.", "Coordinates of k are in the reciprocal axes of the conventional cell.", "The remaining notes are on the crystal's structure and ground state.", "The gap in r²SCAN is typically 20 to 30% too narrow, by our tests."], "values": {"electron_mass_mₑ": 0.58, "electron_masses_by_direction_mₑ": {"along c": 0.49, "along b": 0.56, "along a": 0.72}, "electron_density_of_states_mass_mₑ": 0.57, "effective_density_of_conduction_states_at_300_K_per_cm3": 1.1e+19, "conduction_bottom_at": "Γ", "distance_to_the_next_conduction_band_eV": 1.45, "hole_mass_mₑ": 6.2, "hole_masses_by_direction_mₑ": {"along c": 2.5, "along b": 14, "along a": "over 50"}, "hole_density_of_states_mass_mₑ": 6.9, "effective_density_of_valence_states_at_300_K_per_cm3": 4.5e+20, "valence_top_at": "zone-boundary point k = (0.5, 0.5, 0)", "distance_to_the_next_valence_band_eV": 0.0}, "structure": {"cell": {"a": 18.438, "b": 8.113, "c": 10.268}, "sites": [["Rb", "8b", 0.1871, 0.0418, 0], ["Cd", "4a", 0, 0.1857, 0.2677], ["Cd", "8b", 0.0941, 0.4655, 0.5572], ["H", "4a", 0, 0.4319, 0.3886], ["H", "4a", 0, 0.4508, 0.7502], ["H", "8b", 0.0897, 0.1823, 0.7169], ["H", "8b", 0.1696, 0.2504, 0.7234], ["S", "4a", 0, 0.1904, 0.9387], ["S", "8b", 0.181, 0.3003, 0.2759], ["O", "4a", 0, 0.0806, 0.0536], ["O", "4a", 0, 0.0905, 0.8157], ["O", "4a", 0, 0.3421, 0.4502], ["O", "4a", 0, 0.4599, 0.188], ["O", "8b", 0.066, 0.2941, 0.9362], ["O", "8b", 0.125, 0.1679, 0.2695], ["O", "8b", 0.1286, 0.2278, 0.664], ["O", "8b", 0.1629, 0.422, 0.3776], ["O", "8b", 0.1858, 0.3837, 0.1465], ["O", "8b", 0.2514, 0.223, 0.3058]], "relaxed_in": "r²SCAN", "starting_structure": "a calculated one from the Materials Project"}, "ground_state": {"method": "r²SCAN", "program": "dft", "energy_above_hull_meV_per_atom": 12, "magnetic_order": "none"}, "notes_on_the_results": {"notes": ["Holes, whose edge lies at the zone-boundary point k = (0.5, 0.5, 0): 2.53 mₑ along c, 14.2 along b and 51 along a, with a harmonic mean of 6.19. Their density-of-states mass, with all bands and valleys, is 6.89 mₑ. At the edge's own wavevector, the next band lies 0.13 eV lower. Among the states within 0.1 eV of the edge, that vertical distance falls to zero."]}, "run_times": {"this_property": ["r²SCAN single point with band energies, 6 runs (60 atoms, 3×3×3 k-mesh): from 16 s (bands at 1 k-point) to 5.4 min (bands at 320 k-points) on 16 vCPUs (AMD EPYC), summing to 13 min.", "BoltzTraP2, band interpolation and Boltzmann transport (60 atoms, 13 bands, 182 irreducible k-points): 5 s on 4 vCPUs (AMD EPYC).", "Together these used 3.4 vCPU-hours."]}}